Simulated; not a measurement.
{"formula": "C10H6Cd2Cl4CuN4O4", "space_group": "C2/c", "property": "refractive index and optical absorption", "method": {"name": "r²SCAN+rVV10 by independent particles, moved to HSE06's gap, without excitons, local fields, phonons or spin–orbit coupling", "program": "dft", "known_error": "We have no test on magnets, and in our tests on 54 other crystals with direct gaps over 1.2 eV, it missed the refractive index measured below the gap by 3% on average."}, "notes": ["The onsets share the error of HSE06's gap. In our tests on nine magnetic oxides of copper, HSE06's gap was always wider than the measured one, by 1.4 eV on average.", "Coordinates of k are in the reciprocal axes of the conventional cell.", "The remaining notes are on the crystal's structure and ground state.", "r²SCAN binds monovalent Cu in oxides too weakly against divalent Cu and the metal, by about 0.1 eV for each Cu atom in our test against measurement. So it makes Cu₂O unstable against CuO and Cu, though the real one is stable. r²SCAN binds monovalent Cu in halides too weakly against divalent Cu and the metal, by 0.3 to 0.5 eV for each Cu atom in our tests against measurement. So it makes the real CuCl, CuBr and CuI unstable, and halides with less Cu too stable.", "Without a U, the gap in r²SCAN+rVV10 of a compound with moments on an open d shell can be several times too narrow.", "r²SCAN+rVV10 can choose the wrong magnetic order, or give one to a crystal that really has none."], "caution": "Some of these results are doubtful; see the notes after them.", "values": {"refractive_index_at_long_wavelengths": 1.72, "electronic_permittivity": 2.97, "refractive_index_at_589_nm": 1.76, "refractive_index_at_589_nm_by_polarisation": {"at 11° from a": 1.63, "along b": 1.78, "at 22° from c": 1.86}, "birefringence_at_long_wavelengths": 0.207, "birefringence_at_589_nm": 0.225, "abbe_number": 28, "onset_of_direct_absorption_at_1_per_μm_eV": 3.54, "onset_above_band_gap_eV": 0.26, "onset_of_direct_absorption_at_10_per_μm_eV": 4.91, "direct_absorption_at_589_nm_per_μm": 0, "efficiency_of_an_ideal_solar_cell_0.5_μm_thick_by_direct_absorption_percent": 0.9}, "structure": {"cell": {"a": 14.924, "b": 9.042, "c": 13.429, "beta": 101.28}, "sites": [["Cu", "4c", 0.25, 0.25, 0], ["Cd", "8f", 0.0544, 0.087, 0.6344], ["C", "8f", 0.1077, 0.3367, 0.467], ["C", "8f", 0.1429, 0.4704, 0.4396], ["C", "8f", 0.1775, 0.3733, 0.6329], ["C", "8f", 0.2123, 0.4942, 0.1063], ["C", "8f", 0.2296, 0.1061, 0.8188], ["O", "8f", 0.203, 0.0622, 0.7301], ["O", "8f", 0.213, 0.2315, 0.8535], ["N", "8f", 0.1246, 0.2897, 0.5631], ["N", "8f", 0.194, 0.4461, 0.0102], ["H", "8f", 0.065, 0.2676, 0.4108], ["H", "8f", 0.1289, 0.488, 0.8625], ["H", "8f", 0.1912, 0.3363, 0.7112], ["Cl", "4e", 0, 0.1095, 0.25], ["Cl", "4e", 0, 0.7119, 0.25], ["Cl", "8f", 0.0909, 0.1171, 0.0116]], "relaxed_in": "r²SCAN+rVV10", "starting_structure": "a measured one from the Crystallography Open Database"}, "ground_state": {"method": "r²SCAN+rVV10", "program": "dft", "energy_above_hull_meV_per_atom": 202, "magnetic_order": "antiferromagnetic", "kind_of_order_is_decided_in_this_method": false}, "notes_on_the_results": {"notes": ["Every transition is moved up by 1.72 eV, which makes the least direct gap 3.28 eV, as in HSE06. That is also its band gap, to within 0.02 eV.", "The transition across r²SCAN+rVV10's least direct gap, at the zone-boundary point k = (0.5, 0.5, −0.5), is forbidden or nearly so: its Kane energy 2|p|²/m is under 0.01 eV. The first transition at that point whose mean Kane energy is 1 eV or more lies 2.65 eV higher.", "Some polarisation reaches 1 per μm at 3.51 eV, and at 3.65 eV all of them do, a spread of 0.14 eV. The first polarisation lies at 14° from a and the last nearly perpendicular to the ab plane, 84° apart.", "Up to 10 eV, the mean ε₂, smoothed by 0.1 eV, has peaks of 3.7 at 6.0 eV, 1.8 at 7.0 eV, 2.6 at 8.0 eV and 3.1 at 9.0 eV.", "The shift exceeds the gap that it corrects, so the strength of the absorption near the edge is uncertain. Where that absorption is strong, the index is uncertain too, even at long wavelengths. In a magnet one shift for all transitions is crude, and those within an ion's own shell, which colour many such crystals, are missing. Local fields, which are strong in a molecule or a molecular ion, would lower the index most along its bonds, and can halve the birefringence, though they hardly changed a carbonate's.", "The remaining notes are on the crystal's structure and ground state.", "The magnetic order is undecided, since the lowest states are too close to rank with confidence. The spins lie 8.1 Å or more apart and hardly couple, so they would be paramagnetic at all but the lowest temperatures."]}, "run_times": {"this_property": ["HSE06 single point with band energies (62 atoms, 9 k-points, bands at 6 k-points, spin-polarised): 3.0 min on 32 vCPUs (Intel Xeon).", "r²SCAN+rVV10 single point with independent-particle optics (62 atoms, 48 k-points, 365 bands, k·p interpolation between the k-points, spin-polarised): 5.0 min on 16 vCPUs (Intel Xeon).", "r²SCAN+rVV10 single point with independent-particle optics (62 atoms, 48 k-points, 1 k-point for the optics, 88 empty bands, spin-polarised): 3.0 min on 16 vCPUs (AMD EPYC).", "Together these used 3.7 vCPU-hours."]}}